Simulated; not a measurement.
{"material": "ZnS₀.₁₈₇₅Te₀.₈₁₂₅/InP on InP(110)", "family": "junctions between semiconductors of different families", "design": {"substrate": "InP", "face": "110", "first": "ZnS0.1875Te0.8125", "second": "InP"}, "junction": "ZnS₀.₁₈₇₅Te₀.₈₁₂₅/InP on InP(110)", "substrate": "InP", "face": "110", "method": "VASP. Each layer is strained to the substrate's lattice and relaxed in r²SCAN+rVV10. Its band edges are HSE06's, plus the shift that spin–orbit coupling gives the valence edge in r²SCAN. A superlattice of the two, relaxed in r²SCAN, lines them up. An alloy's conduction edge is the centre of its lowest unfolded valley. Its valence edge comes from the centre of its cell's three top levels, split again by the standard three-band formula, with its parents' calculated splitting under this strain and the cell's own strength of spin–orbit coupling.", "check_against_measurements": {"summary": "Against 14 measured junctions between families, the barrier for holes missed by 0.38 eV on average and by up to 0.75. Ten have germanium or its tin alloy as one side, six of them from one laboratory, and all ten steps came out too large in size. Only two join a III–V to a II–VI, and both came out about 0.2 eV too small. The other two, with silicon and copper chloride, came out 0.6 eV too small, and silicon-rich layers were left out of these rules after that was seen. Ten were measured on (001), where the offset depends on the interface's make-up, and all were calculated on (110). Barriers for electrons missed by 0.34 on average, their changes were no better than predicting none, and the gaps weren't scored.", "properties": {"barrier for holes": {"bar": "missed, with values 0.38 eV off on average against a bar of 0.34, though its error in a change is 0.17 where predicting no change has 0.49", "least_change_taken_as_resolved": "0.65 eV"}}, "failed": {"barrier for electrons": "an error in a change of 0.34 eV, against a bar of 0.17 and 0.33 for predicting no change"}}, "limits": "The atoms are at rest and the interfaces abrupt. Each layer is taken as coherent and uniform, whether or not it could be grown so. This method's gaps are mostly too small, by up to about 0.3 eV in cubic III–V compounds, 0.5 in cubic II–VI ones and 0.9 in ZnO, so it can close a narrow gap that is really open. Real interfaces between families mix and dope each other, which is left out. Against the centre of the top levels in cells of 256 atoms, in r²SCAN without spin–orbit coupling, an alloy's valence edge was mostly within 0.04 eV, but up to 0.12 too low in alloys of very unlike anions, whose highest, partly localised level lay up to 0.18 above it. The small cell also mixes the valleys, so the conduction edge can lie 0.3 eV above the cell's lowest level, and is then uncertain by about 0.1.", "definition": "A barrier is the step in energy that a carrier meets in passing from the first layer into the second, as the mean of the superlattice's two interfaces. For electrons it is the second layer's conduction edge less the first's, and for holes the first layer's valence edge less the second's.", "barriers_eV": {"HSE06": {"electrons": -0.793, "holes": 0.1}, "HSE06 with spin–orbit coupling": {"electrons": -0.793, "holes": 0.296}}, "alignment_as_calculated": "of type II, with electrons in the second layer and holes in the first, whose edges lie 1.09 eV apart, though its smaller barrier is near enough to zero for the method's error to change the type", "first_layer": {"material": "ZnS0.1875Te0.8125", "cell": "one special quasirandom structure of 32 atoms", "unstrained_a_by_Vegards_law_A": 5.953, "mean_strain_in_plane_percent": -1.14, "strain_along_growth_axis_percent": 0.87, "mean_tensile_stress_in_plane_GPa": -1.2, "mean_bond_lengths_A": {"Zn–S": 2.374, "Zn–Te": 2.615}, "band_gap_eV": {"HSE06": 2.104, "HSE06 with spin–orbit coupling": 1.881}, "HSE06_valleys_above_conduction_edge_eV": {"Γ": [0.0], "L": [0.74, 0.74, 0.57, 0.57], "X": [0.9, 0.91, 0.69], "Δ": [0.9, 0.9, 0.74]}, "splitting_of_top_two_valence_bands_from_its_parents_under_this_strain_eV": 0.079, "small_cells_own_highest_level_above_the_valence_edge_eV": 0.02, "structure_before_relaxing": {"cell_A": [[8.323, 0.0, 0.0], [0.0, 11.77, 0.0], [0.0, 0.0, 8.477]], "symbols": ["Zn", "S", "Zn", "S", "Zn", "Te", "Zn", "Te", "Zn", "S", "Zn", "Te", "Zn", "Te", "Zn", "Te", "Zn", "Te", "Zn", "Te", "Zn", "Te", "Zn", "Te", "Zn", "Te", "Zn", "Te", "Zn", "Te", "Zn", "Te"], "positions_A": [[0.0, 0.0, 1.06], [0.0, 1.471, 3.179], [2.081, 2.942, 3.179], [2.081, 4.414, 1.06], [0.0, 0.0, 5.298], [0.0, 1.471, 7.417], [2.081, 2.942, 7.417], [2.081, 4.414, 5.298], [0.0, 5.885, 1.06], [0.0, 7.356, 3.179], [2.081, 8.828, 3.179], [2.081, 10.299, 1.06], [0.0, 5.885, 5.298], [0.0, 7.356, 7.417], [2.081, 8.828, 7.417], [2.081, 10.299, 5.298], [4.161, 0.0, 1.06], [4.161, 1.471, 3.179], [6.242, 2.942, 3.179], [6.242, 4.414, 1.06], [4.161, 0.0, 5.298], [4.161, 1.471, 7.417], [6.242, 2.942, 7.417], [6.242, 4.414, 5.298], [4.161, 5.885, 1.06], [4.161, 7.356, 3.179], [6.242, 8.828, 3.179], [6.242, 10.299, 1.06], [4.161, 5.885, 5.298], [4.161, 7.356, 7.417], [6.242, 8.828, 7.417], [6.242, 10.299, 5.298]]}, "structure_after_relaxing": {"cell_A": [[8.323, 0.0, 0.0], [0.0, 11.77, 0.0], [0.0, 0.0, 8.492]], "symbols": ["Zn", "S", "Zn", "S", "Zn", "Te", "Zn", "Te", "Zn", "S", "Zn", "Te", "Zn", "Te", "Zn", "Te", "Zn", "Te", "Zn", "Te", "Zn", "Te", "Zn", "Te", "Zn", "Te", "Zn", "Te", "Zn", "Te", "Zn", "Te"], "positions_A": [[0.01, 0.159, 1.225], [0.041, 1.518, 3.155], [1.935, 2.968, 3.037], [2.01, 4.41, 1.129], [0.025, 0.179, 5.13], [0.034, 1.486, 7.447], [2.042, 3.13, 7.615], [2.025, 4.384, 5.272], [0.138, 5.884, 1.213], [0.029, 7.299, 3.145], [1.926, 8.694, 3.179], [2.029, 10.288, 1.114], [0.019, 6.026, 5.13], [0.018, 7.278, 7.45], [2.048, 8.867, 7.432], [2.023, 10.282, 5.251], [4.169, -0.025, 1.084], [4.133, 1.516, 3.161], [6.403, 2.815, 3.172], [6.278, 4.414, 1.118], [4.136, 0.01, 5.284], [4.129, 1.513, 7.454], [6.273, 3.0, 7.436], [6.298, 4.406, 5.247], [3.984, 5.717, 1.098], [4.143, 7.312, 3.154], [6.409, 8.662, 3.164], [6.307, 10.289, 1.119], [4.147, 5.856, 5.289], [4.141, 7.302, 7.468], [6.274, 8.846, 7.447], [6.293, 10.292, 5.251]]}}, "second_layer": {"material": "InP", "cell": "four atoms", "unstrained_a_by_Vegards_law_A": 5.885, "mean_strain_in_plane_percent": 0.0, "strain_along_growth_axis_percent": -0.0, "mean_tensile_stress_in_plane_GPa": -0.0, "mean_bond_lengths_A": {"In–P": 2.548}, "band_gap_eV": {"HSE06": 1.411, "HSE06 with spin–orbit coupling": 1.384}, "HSE06_valleys_above_conduction_edge_eV": {"Γ": [0.0], "L": [0.81, 0.81, 0.81, 0.81], "X": [0.97, 0.97, 0.97], "Δ": [1.04, 1.04, 1.04]}, "r2SCAN_splitting_of_top_two_valence_bands_eV": 0.0, "structure_before_relaxing": {"cell_A": [[4.161, 0.0, 0.0], [0.0, 5.885, 0.0], [0.0, 0.0, 4.161]], "symbols": ["In", "P", "In", "P"], "positions_A": [[0.0, 0.0, 1.04], [0.0, 1.471, 3.121], [2.081, 2.942, 3.121], [2.081, 4.414, 1.04]]}, "structure_after_relaxing": {"cell_A": [[4.161, 0.0, 0.0], [0.0, 5.885, 0.0], [0.0, 0.0, 4.161]], "symbols": ["In", "P", "In", "P"], "positions_A": [[0.0, 0.0, 1.04], [0.0, 1.471, 3.121], [2.081, 2.942, 3.121], [2.081, 4.414, 1.04]]}}, "superlattice_before_relaxing": {"cell_A": [[8.323, 0.0, 0.0], [0.0, 11.77, 0.0], [0.0, 0.0, 33.629]], "symbols": ["Zn", "S", "Zn", "S", "Zn", "Te", "Zn", "Te", "Zn", "S", "Zn", "Te", "Zn", "Te", "Zn", "Te", "Zn", "Te", "Zn", "Te", "Zn", "Te", "Zn", "Te", "Zn", "Te", "Zn", "Te", "Zn", "Te", "Zn", "Te", "Zn", "S", "Zn", "S", "Zn", "Te", "Zn", "Te", "Zn", "S", "Zn", "Te", "Zn", "Te", "Zn", "Te", "Zn", "Te", "Zn", "Te", "Zn", "Te", "Zn", "Te", "Zn", "Te", "Zn", "Te", "Zn", "Te", "Zn", "Te", "In", "P", "In", "P", "In", "P", "In", "P", "In", "P", "In", "P", "In", "P", "In", "P", "In", "P", "In", "P", "In", "P", "In", "P", "In", "P", "In", "P", "In", "P", "In", "P", "In", "P", "In", "P", "In", "P", "In", "P", "In", "P", "In", "P", "In", "P", "In", "P", "In", "P", "In", "P", "In", "P", "In", "P", "In", "P", "In", "P", "In", "P", "In", "P"], "positions_A": [[0.01, 0.159, 1.225], [0.041, 1.518, 3.155], [1.935, 2.968, 3.037], [2.01, 4.41, 1.129], [0.025, 0.179, 5.13], [0.034, 1.486, 7.447], [2.042, 3.13, 7.615], [2.025, 4.384, 5.272], [0.138, 5.884, 1.213], [0.029, 7.299, 3.145], [1.926, 8.694, 3.179], [2.029, 10.288, 1.114], [0.019, 6.026, 5.13], [0.018, 7.278, 7.45], [2.048, 8.867, 7.432], [2.023, 10.282, 5.251], [4.169, 11.745, 1.084], [4.133, 1.516, 3.161], [6.403, 2.815, 3.172], [6.278, 4.414, 1.118], [4.136, 0.01, 5.284], [4.129, 1.513, 7.454], [6.273, 3.0, 7.436], [6.298, 4.406, 5.247], [3.984, 5.717, 1.098], [4.143, 7.312, 3.154], [6.409, 8.662, 3.164], [6.307, 10.289, 1.119], [4.147, 5.856, 5.289], [4.141, 7.302, 7.468], [6.274, 8.846, 7.447], [6.293, 10.292, 5.251], [0.01, 0.159, 9.717], [0.041, 1.518, 11.647], [1.935, 2.968, 11.529], [2.01, 4.41, 9.621], [0.025, 0.179, 13.622], [0.034, 1.486, 15.939], [2.042, 3.13, 16.107], [2.025, 4.384, 13.764], [0.138, 5.884, 9.706], [0.029, 7.299, 11.637], [1.926, 8.694, 11.671], [2.029, 10.288, 9.606], [0.019, 6.026, 13.622], [0.018, 7.278, 15.942], [2.048, 8.867, 15.924], [2.023, 10.282, 13.743], [4.169, 11.745, 9.576], [4.133, 1.516, 11.653], [6.403, 2.815, 11.664], [6.278, 4.414, 9.61], [4.136, 0.01, 13.776], [4.129, 1.513, 15.946], [6.273, 3.0, 15.928], [6.298, 4.406, 13.739], [3.984, 5.717, 9.59], [4.143, 7.312, 11.647], [6.409, 8.662, 11.656], [6.307, 10.289, 9.611], [4.147, 5.856, 13.781], [4.141, 7.302, 15.96], [6.274, 8.846, 15.939], [6.293, 10.292, 13.743], [0.0, 0.0, 18.024], [0.0, 1.471, 20.105], [2.081, 2.942, 20.105], [2.081, 4.414, 18.024], [0.0, 0.0, 22.186], [0.0, 1.471, 24.266], [2.081, 2.942, 24.266], [2.081, 4.414, 22.186], [0.0, 0.0, 26.347], [0.0, 1.471, 28.428], [2.081, 2.942, 28.428], [2.081, 4.414, 26.347], [0.0, 0.0, 30.508], [0.0, 1.471, 32.589], [2.081, 2.942, 32.589], [2.081, 4.414, 30.508], [0.0, 5.885, 18.024], [0.0, 7.356, 20.105], [2.081, 8.828, 20.105], [2.081, 10.299, 18.024], [0.0, 5.885, 22.186], [0.0, 7.356, 24.266], [2.081, 8.828, 24.266], [2.081, 10.299, 22.186], [0.0, 5.885, 26.347], [0.0, 7.356, 28.428], [2.081, 8.828, 28.428], [2.081, 10.299, 26.347], [0.0, 5.885, 30.508], [0.0, 7.356, 32.589], [2.081, 8.828, 32.589], [2.081, 10.299, 30.508], [4.161, 0.0, 18.024], [4.161, 1.471, 20.105], [6.242, 2.942, 20.105], [6.242, 4.414, 18.024], [4.161, 0.0, 22.186], [4.161, 1.471, 24.266], [6.242, 2.942, 24.266], [6.242, 4.414, 22.186], [4.161, 0.0, 26.347], [4.161, 1.471, 28.428], [6.242, 2.942, 28.428], [6.242, 4.414, 26.347], [4.161, 0.0, 30.508], [4.161, 1.471, 32.589], [6.242, 2.942, 32.589], [6.242, 4.414, 30.508], [4.161, 5.885, 18.024], [4.161, 7.356, 20.105], [6.242, 8.828, 20.105], [6.242, 10.299, 18.024], [4.161, 5.885, 22.186], [4.161, 7.356, 24.266], [6.242, 8.828, 24.266], [6.242, 10.299, 22.186], [4.161, 5.885, 26.347], [4.161, 7.356, 28.428], [6.242, 8.828, 28.428], [6.242, 10.299, 26.347], [4.161, 5.885, 30.508], [4.161, 7.356, 32.589], [6.242, 8.828, 32.589], [6.242, 10.299, 30.508]]}, "superlattice_after_relaxing": {"cell_A": [[8.323, 0.0, 0.0], [0.0, 11.77, 0.0], [0.0, 0.0, 33.629]], "symbols": ["Zn", "S", "Zn", "S", "Zn", "Te", "Zn", "Te", "Zn", "S", "Zn", "Te", "Zn", "Te", "Zn", "Te", "Zn", "Te", "Zn", "Te", "Zn", "Te", "Zn", "Te", "Zn", "Te", "Zn", "Te", "Zn", "Te", "Zn", "Te", "Zn", "S", "Zn", "S", "Zn", "Te", "Zn", "Te", "Zn", "S", "Zn", "Te", "Zn", "Te", "Zn", "Te", "Zn", "Te", "Zn", "Te", "Zn", "Te", "Zn", "Te", "Zn", "Te", "Zn", "Te", "Zn", "Te", "Zn", "Te", "In", "P", "In", "P", "In", "P", "In", "P", "In", "P", "In", "P", "In", "P", "In", "P", "In", "P", "In", "P", "In", "P", "In", "P", "In", "P", "In", "P", "In", "P", "In", "P", "In", "P", "In", "P", "In", "P", "In", "P", "In", "P", "In", "P", "In", "P", "In", "P", "In", "P", "In", "P", "In", "P", "In", "P", "In", "P", "In", "P", "In", "P", "In", "P"], "positions_A": [[0.016, 0.284, 1.092], [0.041, 1.559, 3.108], [1.938, 3.017, 3.018], [2.012, 4.459, 1.11], [0.024, 0.225, 5.081], [0.033, 1.519, 7.409], [2.045, 3.153, 7.576], [2.028, 4.424, 5.244], [0.148, 6.004, 1.069], [0.03, 7.338, 3.099], [1.927, 8.735, 3.168], [2.038, 10.363, 1.115], [0.022, 6.061, 5.083], [0.023, 7.323, 7.403], [2.05, 8.916, 7.411], [2.025, 10.332, 5.228], [4.178, 11.863, 0.934], [4.136, 1.553, 3.096], [6.403, 2.859, 3.154], [6.274, 4.498, 1.121], [4.142, 0.057, 5.224], [4.133, 1.546, 7.409], [6.274, 3.033, 7.418], [6.3, 4.446, 5.229], [3.965, 5.835, 0.939], [4.139, 7.343, 3.091], [6.405, 8.693, 3.159], [6.31, 10.361, 1.138], [4.148, 5.894, 5.232], [4.14, 7.346, 7.415], [6.274, 8.879, 7.421], [6.295, 10.335, 5.23], [0.012, 0.19, 9.677], [0.04, 1.574, 11.587], [1.938, 3.024, 11.481], [2.016, 4.454, 9.568], [0.017, 0.215, 13.525], [-0.005, 1.52, 15.833], [2.059, 3.108, 16.035], [2.018, 4.422, 13.717], [0.14, 5.929, 9.651], [0.032, 7.337, 11.589], [1.928, 8.739, 11.677], [2.036, 10.325, 9.597], [0.009, 6.067, 13.568], [-0.003, 7.422, 15.838], [2.056, 9.013, 16.07], [2.011, 10.315, 13.765], [4.178, 11.781, 9.533], [4.132, 1.561, 11.608], [6.398, 2.871, 11.664], [6.28, 4.457, 9.592], [4.146, 0.005, 13.689], [4.165, 1.535, 15.846], [6.263, 3.117, 16.069], [6.306, 4.43, 13.777], [3.988, 5.765, 9.536], [4.139, 7.342, 11.61], [6.404, 8.689, 11.639], [6.31, 10.319, 9.589], [4.156, 5.875, 13.737], [4.162, 7.441, 15.856], [6.264, 9.028, 16.04], [6.307, 10.321, 13.716], [-0.003, -0.115, 18.152], [-0.002, 1.442, 20.155], [2.079, 2.911, 20.103], [2.085, 4.35, 17.998], [-0.002, -0.038, 22.237], [-0.001, 1.432, 24.317], [2.077, 2.908, 24.298], [2.077, 4.369, 22.207], [-0.001, -0.037, 26.404], [-0.006, 1.407, 28.508], [2.077, 2.878, 28.473], [2.077, 4.365, 26.397], [0.003, -0.045, 30.626], [0.018, 1.448, 32.707], [2.074, 2.918, 32.609], [2.088, 4.381, 30.54], [-0.001, 5.77, 18.145], [-0.002, 7.322, 20.152], [2.079, 8.79, 20.113], [2.084, 10.242, 18.029], [-0.001, 5.844, 22.234], [-0.001, 7.312, 24.316], [2.077, 8.785, 24.282], [2.077, 10.257, 22.204], [-0.001, 5.845, 26.405], [-0.004, 7.317, 28.49], [2.076, 8.787, 28.424], [2.077, 10.262, 26.357], [0.003, 5.835, 30.578], [0.033, 7.233, 32.704], [2.077, 8.696, 32.469], [2.085, 10.268, 30.496], [4.161, -0.093, 18.158], [4.159, 1.443, 20.169], [6.239, 2.908, 20.114], [6.234, 4.353, 18.024], [4.158, -0.043, 22.24], [4.159, 1.435, 24.313], [6.241, 2.903, 24.282], [6.241, 4.373, 22.205], [4.16, -0.042, 26.389], [4.166, 1.417, 28.475], [6.245, 2.891, 28.426], [6.243, 4.373, 26.362], [4.158, -0.025, 30.583], [4.146, 1.439, 32.67], [6.249, 2.84, 32.485], [6.238, 4.383, 30.483], [4.159, 5.792, 18.153], [4.158, 7.324, 20.169], [6.239, 8.79, 20.11], [6.235, 10.238, 18.017], [4.158, 5.84, 22.24], [4.158, 7.314, 24.314], [6.241, 8.784, 24.291], [6.241, 10.255, 22.208], [4.159, 5.84, 26.395], [4.164, 7.327, 28.463], [6.245, 8.803, 28.456], [6.243, 10.26, 26.371], [4.161, 5.855, 30.542], [4.129, 7.222, 32.679], [6.248, 8.634, 32.54], [6.236, 10.246, 30.565]]}, "run_times": ["r²SCAN+rVV10 relaxation of a strained layer in VASP, 2 runs (4 to 32 atoms): 53 to 2,802 s each on 16 vCPUs (AMD EPYC, Intel Xeon).", "r²SCAN and HSE06 levels of a strained layer in VASP, 2 runs (4 to 32 atoms): 90 to 2,278 s each on 16 vCPUs (Intel Xeon).", "r²SCAN levels of a strained layer, without and with spin–orbit coupling, in VASP, 2 runs (4 to 32 atoms): 52 to 963 s each on 16 vCPUs (AMD EPYC, Intel Xeon).", "r²SCAN relaxation of the superlattice in VASP (128 atoms): 4,793 s on 60 vCPUs (AMD EPYC)."]}